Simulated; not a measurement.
{"formula": "Ba2Ru3O8", "space_group": "C2/m", "property": "orbital make-up of the electronic states", "method": {"name": "r²SCAN, with Löwdin's projections of the states", "program": "our DFT code", "known_error": "In our tests on 61 crystals, our DFT code and VASP agreed within 0.05 eV on a centre and 1 point on a share nine times in ten, but another choice of orbitals often changes a share by 10 to 60% of itself, and typically moves a centre by 0.1 eV, or by 0.3 for an early metal's d and 0.7 for a metal's p."}, "notes": ["Our DFT code projects the states on free atoms' orbitals, made orthogonal by Löwdin's method, and our own script averages over energy, so counts and shares are approximate.", "A shell's centre is the mean energy of the middle 80% of its filled states, over all its element's atoms, and its marks are the means around their 10% and 90% points. Its count includes its share of the bonds, so a formally empty shell has one too.", "What a shell has below the lowest energy that is counted, as in the 2s bands of N, O and F, is left out, so its count can be short.", "Energies are from the valence-band top, and states are counted down to −12 eV, or −17 for Ba 5p. A shell may have gaps between its marks, so its centre is a mean and needn't be a level. Weight in a distant band can pull a mark far out, and the centre too.", "The shares of the highest filled and the lowest empty state are means over any states that are degenerate with them. Those within 0.3 eV can differ, since a flatter band nearby can outweigh that state.", "The rest of the states lies in shells that aren't named, such as most elements' outer s, or in no orbital, as between the atoms. Most metals' empty p shells aren't projected on, so their neighbours' counts and shares take in part of that weight.", "The empty d shell of Ba is projected on for the shares, and not for the counts.", "The d shell of Ba is wide enough to take in part of the neighbours' states, so its weight in the filled states can be too high.", "These states are calculated without spin–orbit coupling, which would split Ba 5p.", "The remaining notes are on the crystal's structure and ground state.", "r²SCAN can choose the wrong magnetic order, or give one to a crystal that really has none."], "caution": "The crystal's structure or ground state is in some doubt; see the notes after the results.", "structure": {"cell": {"a": 12.1, "b": 6.38, "c": 5.374, "beta": 110.41}, "sites": [["Ba", "4i", 0.2828, 0, 0.822], ["Ru", "2a", 0, 0, 0], ["Ru", "4h", 0, 0.2553, 0.5], ["O", "4i", 0.0884, 0, 0.3999], ["O", "4i", 0.402, 0, 0.5134], ["O", "8j", 0.0894, 0.2137, 0.8784]], "relaxed_in": "r²SCAN", "starting_structure": "a calculated one from the Alexandria database"}, "values": {"filled_shells": {"Ba 5p": {"electrons_per_atom": 5.9, "centre_eV": -12.2, "lower_mark_eV": -12.4, "upper_mark_eV": -10.7}, "Ru 4d": {"electrons_per_atom": 5.9, "centre_eV": -3.43, "lower_mark_eV": -6.6, "upper_mark_eV": -0.4}, "O 2p": {"electrons_per_atom": 4.9, "centre_eV": -4.22, "lower_mark_eV": -6.4, "upper_mark_eV": -1.9}}, "shares_within_0.3_eV_of_the_valence_band_top_percent": {"Ru 4d": 69, "O 2p": 27, "Ba 5d": 1, "the rest": 3}, "shares_within_0.3_eV_of_the_conduction_band_bottom_percent": {"Ru 4d": 72, "O 2p": 23, "Ba 5d": 2, "the rest": 3}, "shares_of_the_highest_filled_state_percent": {"Ru 4d": 64, "O 2p": 31, "Ba 5d": 1, "the rest": 3}, "shares_of_the_lowest_empty_state_percent": {"Ru 4d": 72, "O 2p": 22, "Ba 5d": 2, "the rest": 5}}, "ground_state": {"method": "r²SCAN", "program": "our DFT code", "energy_above_hull_meV_per_atom": 67, "magnetic_order": "antiferromagnetic"}, "notes_on_the_results": {"notes": ["The highest energy at which Ba 5p holds most of the states is −11.81 eV, and the next band begins 4.55 eV above that.", "The remaining notes are on the crystal's structure and ground state.", "In its magnetic order, a distortion strains the crystal by up to 0.4% and shifts atoms by up to 0.03 Å, which is averaged out in the structure that is given.", "Without a U, the gap in r²SCAN of a compound with moments on an open d shell can be several times too narrow.", "The ground state leaves out spin–orbit coupling, which is strong on Ru, and can change or remove the moments, and with them the order and any gap."]}, "run_times": {"this_property": ["Our DFT code, r²SCAN single point with density of states, 2 runs (26 atoms, 90 k-points, 495-point k-mesh for the density of states, spin-polarised): 2.1 min each on 16 vCPUs (AMD EPYC).", "Of these, the runs added for the analysis of the shells (methods run: r²SCAN) used 34 vCPU-minutes.", "Of these, the runs added for the analysis of the band edges (methods run: r²SCAN) used 34 vCPU-minutes.", "A calculation may also rest on runs that weren't added for it."]}}